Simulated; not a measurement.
{"material": "amorphous SiO₂/largely crystalline HfO₂ with an oxide layer of 75% Ag and 25% C", "family": "dipole layers between amorphous silica and largely crystalline hafnia", "design": {"dopant": "C", "codopant": "Ag", "share": 75}, "added_cations_1e14_per_cm2": {"Ag": 5.44, "C": 1.81}, "method": "Learned potentials made this structure. NEP89 quenched the two films, and PET-MAD relaxed them, and then, with every mass set to 25 u, melted the middle of the stack at 5000 K, held it at 3200 K for 4.5 ps, cooled it to 1400 K in 9 ps and then to 100 K, and relaxed it. r²SCAN at 500 eV (PAW, Γ point, dipole correction) then relaxed it for up to 12 steps, towards 0.12 eV/Å. Atoms tagged 0 stayed where the potentials put them, and those tagged 2 moved as one body. The undoped stacks' and crystalline oxides' values were calculated beforehand in the DFT code, with the same PAW files. A threshold shift is the vacuum step of a blank, which is the same stack with a layer of HfO₂, less this stack's. In trials with C alone, no chain of bonds joined the silica to the hafnia in 12 of 16 cells. The shift of such a cell is that of two separate faces with the oxide between them, and not of a bonded gate stack. About half of the carbon was free CO₂.", "check_against_measurements": "This method missed its check: for six elements, differences between mean shifts were 0.32 V off, where 0.25 was allowed and predicting no change gives 0.44. That supports a large change's direction, and not its size. The other quantities are unchecked. No measured shift was compared for Ag. No measured shift was compared for C.", "limits": "There is no silicon channel, gate metal or fixed charge, and the layer was put at the interface by hand. The potentials have no explicit long-range electrostatics. PET-MAD's energies favour large dipoles more than r²SCAN's do, so it probably exaggerates differences between layers. The slab's free faces can set its gap. The melt's height is fixed by an assumed volume for each oxide, which the added thickness mostly repeats.", "note": "This is one small glass. Its step scatters from glass to glass by 0.6 to 1.2 V, depending on the layer, so only the mean of many is a prediction. A state's shares are as the DFT code divides it among the atoms, and another division would give other shares.", "zero_of_the_shifts": "The blank only adds HfO₂ to HfO₂, which should shift nothing, yet its vacuum step lies 0.26 ± 0.05 V from that of the stack with no layer, for an unknown cause. So the zero of these shifts is unsure by about that much, and those from the blank were mostly more negative than the measured ones.", "threshold_shift_of_all_cells_V": {"mean": -0.906, "standard_error": 0.093, "cells": 125, "mean_from_the_stack_with_no_layer": -0.631}, "r2SCAN": {"vacuum_step_hafnia_less_silica_eV": -2.286, "slab_gap_eV": 1.954, "highest_filled_state_shares": {"O": 0.43, "Si": 0.03, "Hf": 0.0, "Ag": 0.54, "C": 0.0}, "lowest_empty_state_shares": {"O": 0.43, "Si": 0.02, "Hf": 0.11, "Ag": 0.44, "C": 0.0}, "threshold_shift_V": 1.739, "largest_force_left_eV_per_angstrom": 0.104, "dopants": {"Ag": {"effective_coordination_number": 2.53, "oxygen_bond_angstrom": 2.238, "share_of_its_oxygens_on_Si": 0.82, "share_of_its_oxygens_on_Hf": 0.36}, "C": {"effective_coordination_number": 2.49, "oxygen_bond_angstrom": 1.224, "share_of_its_oxygens_on_Si": 0.0, "share_of_its_oxygens_on_Hf": 0.6}}, "Si_O_Si_bridges": 43, "oxygens_on_one_Si": 10, "O_O_bonds": 0}, "structure_from_the_learned_potentials": {"cell_angstrom": [10.5, 10.5, 29.0], "elements": "O O Si Si O O O O O Si O O O Si Si Si O O Si O Si O O Si O Si O Si O O O O O O O Si Si O Si O Si Si Si O O O Si Si O Si O O O O Si O O Si O O O O O O Si O O O O O Si O Hf O O O O Hf Hf Hf O O O O O Hf O Hf O Hf O O O O Hf Hf O O Hf O O O Hf Hf Hf O O O O Hf O O Hf O O Hf Hf O O O O O O O O Hf O Hf O O O O Hf O O O Hf Hf O Hf O O Hf O O O Ag O O C O Ag O O Ag Ag Ag C Ag", "tags": "010111000101001111101011001110110110000000100001010000011011101101010011221212221111212121112222121211121222112221121122122111121112122122211212111111111111111", "positions_angstrom": [[4.548, 9.423, 6.288], [9.818, 3.464, 9.373], [1.286, 8.733, 8.897], [0.567, 2.497, 9.798], [3.498, 2.071, 13.617], [3.699, 1.792, 10.937], [8.358, 1.677, 8.458], [8.595, 7.397, 7.751], [8.01, 4.345, 7.563], [4.475, 5.525, 10.144], [7.079, 8.586, 5.798], [0.321, 1.387, 10.943], [4.397, 6.359, 8.675], [4.321, 5.8, 7.178], [6.649, 0.314, 12.999], [3.647, 1.024, 12.361], [8.99, 8.72, 10.117], [5.947, 8.765, 9.859], [7.15, 5.643, 16.276], [0.946, 1.65, 8.44], [9.348, 7.382, 9.212], [2.76, 8.645, 8.209], [5.951, 1.48, 9.699], [2.297, 3.026, 14.222], [8.089, 6.135, 5.572], [7.242, 4.876, 6.219], [7.549, 9.673, 12.204], [4.545, 2.341, 9.684], [5.027, 0.188, 12.536], [6.336, 0.711, 5.316], [6.621, 10.352, 14.584], [3.051, 5.564, 10.969], [6.229, 2.314, 7.355], [9.04, 7.413, 12.407], [0.964, 2.193, 14.696], [0.662, 1.818, 6.829], [0.393, 9.435, 6.222], [3.767, 2.085, 8.29], [6.037, 2.273, 5.758], [2.039, 2.406, 6.253], [8.977, 3.139, 8.027], [6.831, 1.205, 8.356], [0.921, 10.476, 11.475], [0.237, 0.528, 5.923], [6.647, 10.227, 7.735], [4.456, 2.57, 5.617], [3.451, 2.866, 6.872], [8.908, 8.901, 11.752], [1.895, 8.942, 5.78], [1.774, 4.737, 11.541], [9.952, 2.892, 6.744], [6.951, 3.549, 5.246], [3.434, 4.455, 7.155], [9.718, 8.455, 5.629], [8.378, 7.651, 6.164], [4.823, 3.925, 9.811], [1.613, 3.553, 10.425], [3.227, 8.516, 6.635], [10.211, 9.759, 12.277], [0.46, 5.654, 11.706], [2.249, 0.185, 12.398], [3.613, 6.975, 6.308], [2.033, 4.106, 13.042], [5.692, 6.044, 11.012], [6.135, 9.835, 6.238], [8.914, 6.12, 10.124], [0.512, 7.299, 9.073], [7.862, 4.174, 16.351], [0.296, 9.447, 7.835], [5.799, 5.492, 6.612], [9.334, 5.922, 11.717], [1.406, 9.56, 10.247], [1.58, 0.151, 22.224], [5.415, 8.905, 21.745], [1.032, 7.096, 20.019], [0.212, 0.155, 23.697], [1.112, 5.146, 17.798], [9.417, 1.9, 23.324], [1.579, 7.151, 22.223], [9.417, 8.899, 23.327], [6.749, 9.037, 18.183], [6.563, 3.742, 20.019], [7.034, 1.894, 18.219], [2.604, 7.495, 16.656], [5.46, 7.154, 23.703], [7.885, 7.373, 18.471], [8.272, 0.15, 23.753], [5.138, 5.422, 19.556], [2.692, 1.901, 21.94], [0.235, 5.283, 19.608], [1.464, 3.682, 20.095], [1.098, 9.746, 17.551], [0.212, 7.154, 23.698], [8.272, 3.651, 23.751], [4.164, 8.899, 23.328], [6.828, 7.151, 22.229], [6.108, 6.066, 15.172], [0.164, 5.407, 21.74], [0.752, 0.98, 16.269], [7.94, 1.901, 21.941], [2.846, 3.683, 15.64], [2.693, 0.398, 15.935], [7.85, 3.813, 18.404], [1.579, 3.651, 22.224], [5.038, 8.754, 19.638], [8.271, 7.15, 23.754], [5.46, 0.153, 23.702], [7.941, 5.402, 21.94], [1.365, 2.192, 17.757], [8.156, 0.083, 18.27], [7.942, 8.9, 21.941], [5.46, 3.653, 23.703], [4.164, 5.4, 23.329], [4.136, 6.971, 20.01], [6.496, 5.564, 17.882], [4.165, 1.9, 23.33], [3.128, 9.594, 17.376], [6.594, 7.145, 20.05], [0.165, 8.905, 21.741], [5.414, 5.406, 21.746], [2.903, 8.936, 19.224], [0.212, 3.652, 23.696], [3.019, 3.652, 23.751], [8.846, 5.656, 19.08], [8.519, 4.802, 12.488], [0.424, 1.892, 19.658], [4.192, 3.554, 18.887], [6.829, 0.15, 22.23], [6.497, 0.141, 20.139], [9.514, 0.471, 19.605], [1.544, 0.295, 20.174], [3.02, 0.15, 23.752], [2.593, 3.882, 17.566], [0.164, 1.906, 21.738], [2.693, 8.901, 21.937], [9.325, 0.651, 16.765], [9.416, 5.401, 23.326], [6.828, 3.651, 22.229], [5.413, 1.906, 21.745], [5.448, 1.761, 19.512], [4.442, 0.313, 18.52], [3.019, 7.151, 23.75], [0.756, 9.051, 19.491], [2.692, 5.401, 21.939], [4.579, 7.893, 17.478], [9.376, 8.616, 18.655], [6.0, 5.969, 13.049], [3.784, 5.804, 17.607], [9.565, 3.296, 19.125], [4.972, 8.597, 10.458], [7.157, 1.802, 12.775], [6.874, 3.699, 11.429], [8.266, 6.829, 16.519], [3.986, 8.452, 11.049], [7.882, 3.192, 14.269], [6.382, 8.254, 14.862], [0.085, 6.814, 16.674], [3.629, 7.016, 17.239], [4.708, 0.371, 15.27]]}, "structure_after_r2SCAN": {"cell_angstrom": [10.5, 10.5, 29.0], "elements": "O O Si Si O O O O O Si O O O Si Si Si O O Si O Si O O Si O Si O Si O O O O O O O Si Si O Si O Si Si Si O O O Si Si O Si O O O O Si O O Si O O O O O O Si O O O O O Si O Hf O O O O Hf Hf Hf O O O O O Hf O Hf O Hf O O O O Hf Hf O O Hf O O O Hf Hf Hf O O O O Hf O O Hf O O Hf Hf O O O O O O O O Hf O Hf O O O O Hf O O O Hf Hf O Hf O O Hf O O O Ag O O C O Ag O O Ag Ag Ag C Ag", "tags": "010111000101001111101011001110110110000000100001010000011011101101010011221212221111212121112222121211121222112221121122122111121112122122211212111111111111111", "positions_angstrom": [[4.548, 9.423, 6.288], [9.82, 3.457, 9.378], [1.286, 8.733, 8.897], [0.594, 2.517, 9.785], [3.65, 2.123, 13.471], [3.676, 1.724, 10.86], [8.358, 1.677, 8.458], [8.595, 7.397, 7.751], [8.01, 4.345, 7.563], [4.544, 5.524, 10.097], [7.079, 8.586, 5.798], [0.393, 1.425, 10.961], [4.397, 6.359, 8.675], [4.321, 5.8, 7.178], [6.709, 0.295, 12.874], [3.702, 0.991, 12.292], [9.009, 8.716, 10.077], [5.671, 8.927, 9.905], [7.315, 5.665, 15.922], [0.946, 1.65, 8.44], [9.356, 7.371, 9.191], [2.76, 8.645, 8.209], [5.968, 1.489, 9.701], [2.464, 3.093, 14.052], [8.089, 6.135, 5.572], [7.242, 4.876, 6.219], [7.573, 9.616, 12.118], [4.561, 2.333, 9.666], [5.075, 0.147, 12.463], [6.336, 0.711, 5.316], [6.754, 10.36, 14.464], [3.129, 5.611, 10.904], [6.229, 2.314, 7.355], [9.116, 7.408, 12.365], [1.107, 2.267, 14.434], [0.662, 1.818, 6.829], [0.393, 9.435, 6.222], [3.767, 2.085, 8.29], [6.037, 2.273, 5.758], [2.039, 2.406, 6.253], [8.977, 3.139, 8.027], [6.831, 1.205, 8.356], [0.964, 10.494, 11.464], [0.237, 0.528, 5.923], [6.647, 10.227, 7.735], [4.456, 2.57, 5.617], [3.451, 2.866, 6.872], [8.956, 8.887, 11.701], [1.895, 8.942, 5.78], [1.848, 4.795, 11.442], [9.952, 2.892, 6.744], [6.951, 3.549, 5.246], [3.434, 4.455, 7.155], [9.718, 8.455, 5.629], [8.378, 7.651, 6.164], [4.852, 3.911, 9.824], [1.655, 3.594, 10.355], [3.227, 8.516, 6.635], [10.24, 9.767, 12.24], [0.547, 5.72, 11.636], [2.29, 0.171, 12.41], [3.613, 6.975, 6.308], [2.177, 4.211, 12.936], [5.804, 6.081, 10.869], [6.135, 9.835, 6.238], [8.935, 6.104, 10.099], [0.512, 7.299, 9.073], [8.127, 4.252, 16.031], [0.296, 9.447, 7.835], [5.799, 5.492, 6.612], [9.414, 5.921, 11.669], [1.437, 9.576, 10.236], [1.846, 0.276, 21.826], [5.68, 9.03, 21.347], [1.245, 7.213, 19.641], [0.477, 0.28, 23.299], [1.277, 5.258, 17.418], [9.683, 2.026, 22.927], [1.845, 7.276, 21.825], [9.683, 9.024, 22.929], [6.942, 9.147, 17.779], [6.801, 3.879, 19.666], [7.228, 2.024, 17.852], [2.869, 7.51, 16.244], [5.726, 7.279, 23.305], [8.1, 7.49, 18.019], [8.537, 0.276, 23.355], [5.372, 5.552, 19.199], [2.958, 2.026, 21.543], [0.434, 5.402, 19.218], [1.739, 3.807, 19.66], [1.283, 9.738, 17.114], [0.478, 7.279, 23.3], [8.537, 3.776, 23.354], [4.43, 9.025, 22.93], [7.094, 7.276, 21.831], [6.132, 6.006, 14.946], [0.43, 5.532, 21.342], [0.92, 1.034, 15.964], [8.206, 2.026, 21.543], [3.025, 3.728, 15.46], [2.928, 0.609, 15.753], [8.081, 3.926, 18.07], [1.845, 3.776, 21.826], [5.285, 8.88, 19.235], [8.537, 7.275, 23.356], [5.726, 0.278, 23.304], [8.206, 5.527, 21.542], [1.482, 2.286, 17.428], [8.324, 0.19, 17.953], [8.208, 9.025, 21.543], [5.726, 3.778, 23.305], [4.43, 5.526, 22.931], [4.393, 7.114, 19.684], [6.713, 5.62, 17.537], [4.43, 2.025, 22.932], [3.313, 9.602, 16.964], [6.853, 7.26, 19.646], [0.431, 9.03, 21.343], [5.68, 5.531, 21.348], [3.094, 9.02, 18.813], [0.477, 3.777, 23.298], [3.285, 3.777, 23.354], [9.08, 5.804, 18.638], [8.661, 4.78, 12.458], [0.593, 1.992, 19.284], [4.431, 3.607, 18.586], [7.095, 0.275, 21.832], [6.788, 0.267, 19.751], [9.696, 0.59, 19.279], [1.751, 0.401, 19.776], [3.285, 0.276, 23.354], [2.751, 3.956, 17.369], [0.43, 2.031, 21.341], [2.959, 9.026, 21.539], [9.501, 0.789, 16.473], [9.682, 5.526, 22.928], [7.094, 3.776, 21.831], [5.679, 2.031, 21.347], [5.65, 1.874, 19.126], [4.675, 0.35, 18.226], [3.284, 7.276, 23.353], [0.968, 9.145, 19.085], [2.958, 5.526, 21.541], [4.819, 7.925, 17.134], [9.555, 8.745, 18.294], [6.045, 5.962, 12.874], [3.975, 5.862, 17.346], [9.756, 3.464, 18.935], [4.783, 8.62, 10.58], [7.216, 1.769, 12.603], [7.004, 3.697, 11.295], [8.39, 6.907, 16.07], [3.879, 8.338, 11.255], [8.202, 3.069, 14.041], [6.407, 8.239, 14.588], [0.218, 6.62, 15.945], [3.863, 7.055, 16.891], [4.964, 0.66, 15.187]]}, "run_times": ["melt and quench of 2 cells with the learned potential PET-MAD, 64 runs (159 atoms): 2,135 to 7,452 s each on 4 vCPUs (AMD EPYC, Intel Xeon).", "r²SCAN relaxation, 126 runs (159 atoms): 114 to 886 s each on 16 vCPUs (AMD EPYC, Intel Xeon).", "HSE06 single point, 4 runs (159 atoms): 567 to 666 s each on 16 vCPUs (AMD EPYC, Intel Xeon)."]}